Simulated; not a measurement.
{"series": "on α-cristobalite SiO₂(101) with 4.9 single silanols per nm²: first M(OEt)₃ binds at O–H and loses OEt as EtOH; and in this step Sb(SiMe₃)₃ binds to the grafted group, whose OEt leaves with one SiMe₃", "what_changes": "the central atom M", "about": "These values are gathered from the members' own records, and the series may have further members that aren't given here. A pair of members is compared in the methods that have both. The methods disagree on it if two put it in opposite orders, each by more than any stated margin, and it's otherwise too close to tell if one is within that margin. Signs are counted likewise. A percentage is null where the mean size is within the margin. Agreement between methods doesn't show that they're right.", "quantities": [{"quantity": "the barrier from the lowest earlier minimum on the surface to the saddle, in eV", "methods_and_checks": ["Plane-wave PAW DFT on slabs in the DFT code, with no zero-point terms. A learned potential proposed the structures, r²SCAN+rVV10 converged them, and any other method is a single point on those. This sort of step hasn't been checked against measurements. Where 17 of our saddles' energies from the gas were set against experiments, mostly for small molecules on silicon and metals, r²SCAN+rVV10 was off by 0.38 eV on average (70% of their mean size), and too low in 16. On the same structures the error was 0.30 eV (55%) in rev-vdW-DF2, 0.28 eV (51%) in RPBE. RPBE has no dispersion term, so can put a state that dispersion binds, as it does a large adsorbed molecule, far too high. The methods' agreement is therefore also counted without it."], "members": [{"member": "As", "r²SCAN+rVV10": 1.6, "HSE06-D3(BJ)": 1.79, "rev-vdW-DF2": 1.66, "RPBE": 2.33, "ωB97M-V": 1.62}, {"member": "Sb", "note": "Its own record lists a doubt.", "r²SCAN+rVV10": 1.25, "HSE06-D3(BJ)": 1.36, "rev-vdW-DF2": 1.2, "RPBE": 1.52, "ωB97M-V": 1.41}], "agreement": {"margin": 0.03, "all methods but RPBE": {"on_each_member's_sign": {"agree": 2, "disagree": 0}, "on_each_pair's_order": {"agree": 1, "disagree": 0}}, "all methods": {"on_each_member's_sign": {"agree": 2, "disagree": 0}, "on_each_pair's_order": {"agree": 1, "disagree": 0}}, "HSE06-D3(BJ) against r²SCAN+rVV10": {"on_each_member's_sign": {"agree": 2, "disagree": 0}, "on_each_pair's_order": {"agree": 1, "disagree": 0}, "mean_difference": 0.15, "mean_absolute_difference_as_percent_of_the_mean_size": 10.5, "mean_absolute_difference_in_changes_between_members_as_percent_of_their_mean_size": 22.9}, "rev-vdW-DF2 against r²SCAN+rVV10": {"on_each_member's_sign": {"agree": 2, "disagree": 0}, "on_each_pair's_order": {"agree": 1, "disagree": 0}, "mean_difference": 0.005, "mean_absolute_difference_as_percent_of_the_mean_size": 3.9, "mean_absolute_difference_in_changes_between_members_as_percent_of_their_mean_size": 31.4}, "ωB97M-V against r²SCAN+rVV10": {"on_each_member's_sign": {"agree": 2, "disagree": 0}, "on_each_pair's_order": {"agree": 1, "disagree": 0}, "mean_difference": 0.09, "mean_absolute_difference_as_percent_of_the_mean_size": 6.3, "mean_absolute_difference_in_changes_between_members_as_percent_of_their_mean_size": 40.0}, "RPBE against r²SCAN+rVV10": {"on_each_member's_sign": {"agree": 2, "disagree": 0}, "on_each_pair's_order": {"agree": 1, "disagree": 0}, "mean_difference": 0.5, "mean_absolute_difference_as_percent_of_the_mean_size": 35.1, "mean_absolute_difference_in_changes_between_members_as_percent_of_their_mean_size": 131.4}}}, {"quantity": "the largest rise on the whole way from the reactants to the products, any desorption included, in eV", "methods_and_checks": ["Plane-wave PAW DFT on slabs in the DFT code, with no zero-point terms. A learned potential proposed the structures, r²SCAN+rVV10 converged them, and any other method is a single point on those. This sort of step hasn't been checked against measurements. Where 17 of our saddles' energies from the gas were set against experiments, mostly for small molecules on silicon and metals, r²SCAN+rVV10 was off by 0.38 eV on average (70% of their mean size), and too low in 16. On the same structures the error was 0.30 eV (55%) in rev-vdW-DF2, 0.28 eV (51%) in RPBE. RPBE has no dispersion term, so can put a state that dispersion binds, as it does a large adsorbed molecule, far too high. The methods' agreement is therefore also counted without it."], "members": [{"member": "As", "r²SCAN+rVV10": 1.6, "HSE06-D3(BJ)": 1.79, "rev-vdW-DF2": 1.66, "RPBE": 2.57, "ωB97M-V": 1.62}, {"member": "Sb", "note": "Its own record lists a doubt.", "r²SCAN+rVV10": 1.25, "HSE06-D3(BJ)": 1.36, "rev-vdW-DF2": 1.2, "RPBE": 2.19, "ωB97M-V": 1.41}], "agreement": {"margin": 0.03, "all methods but RPBE": {"on_each_member's_sign": {"agree": 2, "disagree": 0}, "on_each_pair's_order": {"agree": 1, "disagree": 0}}, "all methods": {"on_each_member's_sign": {"agree": 2, "disagree": 0}, "on_each_pair's_order": {"agree": 1, "disagree": 0}}, "HSE06-D3(BJ) against r²SCAN+rVV10": {"on_each_member's_sign": {"agree": 2, "disagree": 0}, "on_each_pair's_order": {"agree": 1, "disagree": 0}, "mean_difference": 0.15, "mean_absolute_difference_as_percent_of_the_mean_size": 10.5, "mean_absolute_difference_in_changes_between_members_as_percent_of_their_mean_size": 22.9}, "rev-vdW-DF2 against r²SCAN+rVV10": {"on_each_member's_sign": {"agree": 2, "disagree": 0}, "on_each_pair's_order": {"agree": 1, "disagree": 0}, "mean_difference": 0.005, "mean_absolute_difference_as_percent_of_the_mean_size": 3.9, "mean_absolute_difference_in_changes_between_members_as_percent_of_their_mean_size": 31.4}, "ωB97M-V against r²SCAN+rVV10": {"on_each_member's_sign": {"agree": 2, "disagree": 0}, "on_each_pair's_order": {"agree": 1, "disagree": 0}, "mean_difference": 0.09, "mean_absolute_difference_as_percent_of_the_mean_size": 6.3, "mean_absolute_difference_in_changes_between_members_as_percent_of_their_mean_size": 40.0}, "RPBE against r²SCAN+rVV10": {"on_each_member's_sign": {"agree": 2, "disagree": 0}, "on_each_pair's_order": {"agree": 1, "disagree": 0}, "mean_difference": 0.955, "mean_absolute_difference_as_percent_of_the_mean_size": 67.0, "mean_absolute_difference_in_changes_between_members_as_percent_of_their_mean_size": 8.6}}}, {"quantity": "the saddle's energy from the gas, in eV", "methods_and_checks": ["Plane-wave PAW DFT on slabs in the DFT code, with no zero-point terms. A learned potential proposed the structures, r²SCAN+rVV10 converged them, and any other method is a single point on those. This sort of step hasn't been checked against measurements. Where 17 of our saddles' energies from the gas were set against experiments, mostly for small molecules on silicon and metals, r²SCAN+rVV10 was off by 0.38 eV on average (70% of their mean size), and too low in 16. On the same structures the error was 0.30 eV (55%) in rev-vdW-DF2, 0.28 eV (51%) in RPBE. RPBE has no dispersion term, so can put a state that dispersion binds, as it does a large adsorbed molecule, far too high. The methods' agreement is therefore also counted without it."], "members": [{"member": "As", "r²SCAN+rVV10": 0.78, "HSE06-D3(BJ)": 0.71, "rev-vdW-DF2": 0.86, "RPBE": 2.57, "ωB97M-V": 0.73}, {"member": "Sb", "note": "Its own record lists a doubt.", "r²SCAN+rVV10": 0.36, "HSE06-D3(BJ)": 0.28, "rev-vdW-DF2": 0.42, "RPBE": 2.19, "ωB97M-V": 0.43}], "agreement": {"margin": 0.03, "all methods but RPBE": {"on_each_member's_sign": {"agree": 2, "disagree": 0}, "on_each_pair's_order": {"agree": 1, "disagree": 0}}, "all methods": {"on_each_member's_sign": {"agree": 2, "disagree": 0}, "on_each_pair's_order": {"agree": 1, "disagree": 0}}, "HSE06-D3(BJ) against r²SCAN+rVV10": {"on_each_member's_sign": {"agree": 2, "disagree": 0}, "on_each_pair's_order": {"agree": 1, "disagree": 0}, "mean_difference": -0.075, "mean_absolute_difference_as_percent_of_the_mean_size": 13.2, "mean_absolute_difference_in_changes_between_members_as_percent_of_their_mean_size": 2.4}, "rev-vdW-DF2 against r²SCAN+rVV10": {"on_each_member's_sign": {"agree": 2, "disagree": 0}, "on_each_pair's_order": {"agree": 1, "disagree": 0}, "mean_difference": 0.07, "mean_absolute_difference_as_percent_of_the_mean_size": 12.3, "mean_absolute_difference_in_changes_between_members_as_percent_of_their_mean_size": 4.8}, "ωB97M-V against r²SCAN+rVV10": {"on_each_member's_sign": {"agree": 2, "disagree": 0}, "on_each_pair's_order": {"agree": 1, "disagree": 0}, "mean_difference": 0.01, "mean_absolute_difference_as_percent_of_the_mean_size": 10.5, "mean_absolute_difference_in_changes_between_members_as_percent_of_their_mean_size": 28.6}, "RPBE against r²SCAN+rVV10": {"on_each_member's_sign": {"agree": 2, "disagree": 0}, "on_each_pair's_order": {"agree": 1, "disagree": 0}, "mean_difference": 1.81, "mean_absolute_difference_as_percent_of_the_mean_size": 317.5, "mean_absolute_difference_in_changes_between_members_as_percent_of_their_mean_size": 9.5}}}, {"quantity": "the adsorption energy, in eV", "methods_and_checks": ["Plane-wave PAW DFT on slabs in the DFT code, with no zero-point terms. A learned potential proposed the structures, r²SCAN+rVV10 converged them, and any other method is a single point on those. This sort of step hasn't been checked against measurements. Where 17 of our saddles' energies from the gas were set against experiments, mostly for small molecules on silicon and metals, r²SCAN+rVV10 was off by 0.38 eV on average (70% of their mean size), and too low in 16. On the same structures the error was 0.30 eV (55%) in rev-vdW-DF2, 0.28 eV (51%) in RPBE. RPBE has no dispersion term, so can put a state that dispersion binds, as it does a large adsorbed molecule, far too high. The methods' agreement is therefore also counted without it."], "members": [{"member": "As", "r²SCAN+rVV10": -0.82, "HSE06-D3(BJ)": -1.08, "rev-vdW-DF2": -0.8, "RPBE": 0.24, "ωB97M-V": -0.9}, {"member": "Sb", "note": "Its own record lists a doubt.", "r²SCAN+rVV10": -0.89, "HSE06-D3(BJ)": -1.08, "rev-vdW-DF2": -0.78, "RPBE": 0.67, "ωB97M-V": -0.98}], "agreement": {"margin": 0.03, "all methods but RPBE": {"on_each_member's_sign": {"agree": 2, "disagree": 0}, "on_each_pair's_order": {"agree": 0, "disagree": 0, "too_close_to_tell": 1}}, "all methods": {"on_each_member's_sign": {"agree": 0, "disagree": 2}, "on_each_pair's_order": {"agree": 0, "disagree": 1}}, "HSE06-D3(BJ) against r²SCAN+rVV10": {"on_each_member's_sign": {"agree": 2, "disagree": 0}, "on_each_pair's_order": {"agree": 0, "disagree": 0, "too_close_to_tell": 1}, "mean_difference": -0.225, "mean_absolute_difference_as_percent_of_the_mean_size": 26.3, "mean_absolute_difference_in_changes_between_members_as_percent_of_their_mean_size": 100.0}, "rev-vdW-DF2 against r²SCAN+rVV10": {"on_each_member's_sign": {"agree": 2, "disagree": 0}, "on_each_pair's_order": {"agree": 0, "disagree": 0, "too_close_to_tell": 1}, "mean_difference": 0.065, "mean_absolute_difference_as_percent_of_the_mean_size": 7.6, "mean_absolute_difference_in_changes_between_members_as_percent_of_their_mean_size": 128.6}, "ωB97M-V against r²SCAN+rVV10": {"on_each_member's_sign": {"agree": 2, "disagree": 0}, "on_each_pair's_order": {"agree": 1, "disagree": 0}, "mean_difference": -0.085, "mean_absolute_difference_as_percent_of_the_mean_size": 9.9, "mean_absolute_difference_in_changes_between_members_as_percent_of_their_mean_size": 14.3}, "RPBE against r²SCAN+rVV10": {"on_each_member's_sign": {"agree": 0, "disagree": 2}, "on_each_pair's_order": {"agree": 0, "disagree": 1}, "mean_difference": 1.31, "mean_absolute_difference_as_percent_of_the_mean_size": 153.2, "mean_absolute_difference_in_changes_between_members_as_percent_of_their_mean_size": 714.3}}}, {"quantity": "the reaction energy, in eV", "methods_and_checks": ["Plane-wave PAW DFT on slabs in the DFT code, with no zero-point terms. A learned potential proposed the structures, r²SCAN+rVV10 converged them, and any other method is a single point on those. This sort of step hasn't been checked against measurements. Where 17 of our saddles' energies from the gas were set against experiments, mostly for small molecules on silicon and metals, r²SCAN+rVV10 was off by 0.38 eV on average (70% of their mean size), and too low in 16. On the same structures the error was 0.30 eV (55%) in rev-vdW-DF2, 0.28 eV (51%) in RPBE. RPBE has no dispersion term, so can put a state that dispersion binds, as it does a large adsorbed molecule, far too high. The methods' agreement is therefore also counted without it."], "members": [{"member": "As", "note": "In RPBE another of its products lies lower.", "r²SCAN+rVV10": -0.96, "HSE06-D3(BJ)": -1.0, "rev-vdW-DF2": -0.86, "RPBE": -0.25, "ωB97M-V": -0.91}, {"member": "Sb", "note": "Its own record lists a doubt.", "r²SCAN+rVV10": -1.07, "HSE06-D3(BJ)": -1.2, "rev-vdW-DF2": -1.0, "RPBE": -0.7, "ωB97M-V": -1.1}], "agreement": {"margin": 0.03, "all methods but RPBE": {"on_each_member's_sign": {"agree": 2, "disagree": 0}, "on_each_pair's_order": {"agree": 1, "disagree": 0}}, "all methods": {"on_each_member's_sign": {"agree": 2, "disagree": 0}, "on_each_pair's_order": {"agree": 1, "disagree": 0}}, "HSE06-D3(BJ) against r²SCAN+rVV10": {"on_each_member's_sign": {"agree": 2, "disagree": 0}, "on_each_pair's_order": {"agree": 1, "disagree": 0}, "mean_difference": -0.085, "mean_absolute_difference_as_percent_of_the_mean_size": 8.4, "mean_absolute_difference_in_changes_between_members_as_percent_of_their_mean_size": 81.8}, "rev-vdW-DF2 against r²SCAN+rVV10": {"on_each_member's_sign": {"agree": 2, "disagree": 0}, "on_each_pair's_order": {"agree": 1, "disagree": 0}, "mean_difference": 0.085, "mean_absolute_difference_as_percent_of_the_mean_size": 8.4, "mean_absolute_difference_in_changes_between_members_as_percent_of_their_mean_size": 27.3}, "ωB97M-V against r²SCAN+rVV10": {"on_each_member's_sign": {"agree": 2, "disagree": 0}, "on_each_pair's_order": {"agree": 1, "disagree": 0}, "mean_difference": 0.01, "mean_absolute_difference_as_percent_of_the_mean_size": 3.9, "mean_absolute_difference_in_changes_between_members_as_percent_of_their_mean_size": 72.7}, "RPBE against r²SCAN+rVV10": {"on_each_member's_sign": {"agree": 2, "disagree": 0}, "on_each_pair's_order": {"agree": 1, "disagree": 0}, "mean_difference": 0.54, "mean_absolute_difference_as_percent_of_the_mean_size": 53.2, "mean_absolute_difference_in_changes_between_members_as_percent_of_their_mean_size": 309.1}}}]}